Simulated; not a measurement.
{"formula": "Sr2Pd4CuSb3", "space_group": "P-4m2", "property": "orbital make-up of the electronic states", "method": {"name": "r²SCAN, with Löwdin's projections of the states", "program": "our DFT code", "known_error": "In our tests on 61 crystals, our DFT code and VASP agreed within 0.05 eV on a centre and 1 point on a share nine times in ten, but another choice of orbitals often changes a share by 10 to 60% of itself, and typically moves a centre by 0.1 eV, or by 0.3 for an early metal's d and 0.7 for a metal's p."}, "notes": ["Our DFT code projects the states on free atoms' orbitals, made orthogonal by Löwdin's method, and our own script averages over energy, so counts and shares are approximate.", "A shell's centre is the mean energy of the middle 80% of its filled states, over all its element's atoms, and its marks are the means around their 10% and 90% points. Its count includes its share of the bonds, so a formally empty shell has one too.", "Energies are from the Fermi level, and states are counted down to −12 eV, or −17 for Sb 5s and Sb 5p. A shell may have gaps between its marks, so its centre is a mean and needn't be a level. Weight in a distant band can pull a mark far out, and the centre too.", "Densities of states are of both spins, and are converged to about 5%, except beside narrow peaks and in dips. Those at the Fermi level are averaged over about 0.1 eV, so beside a steep edge they take in its tail.", "The rest of the states lies in shells that aren't named, such as most elements' outer s, or in no orbital, as between the atoms. Most metals' empty p shells aren't projected on, so their neighbours' counts and shares take in part of that weight.", "The empty d shell of Sr is projected on for the shares, and not for the counts.", "The d shell of Sr is wide enough to take in part of the neighbours' states, so its weight at the Fermi level can be too high.", "These states are calculated without spin–orbit coupling, which would split Sb 5p."], "structure": {"cell": {"a": 4.587, "c": 10.512}, "sites": [["Sr", "2g", 0, 0.5, 0.254], ["Pd", "1a", 0, 0, 0], ["Pd", "1b", 0.5, 0.5, 0], ["Pd", "2g", 0, 0.5, 0.6178], ["Cu", "1c", 0.5, 0.5, 0.5], ["Sb", "1d", 0, 0, 0.5], ["Sb", "2g", 0, 0.5, 0.8676]], "relaxed_in": "r²SCAN", "starting_structure": "a calculated one from the Alexandria database"}, "values": {"filled_shells": {"Pd 4d": {"electrons_per_atom": 9.4, "centre_eV": -3.23, "lower_mark_eV": -4.6, "upper_mark_eV": -1.5}, "Cu 3d": {"electrons_per_atom": 9.8, "centre_eV": -2.2, "lower_mark_eV": -3.4, "upper_mark_eV": -1.4}, "Sb 5s": {"electrons_per_atom": 1.6, "centre_eV": -9.85, "lower_mark_eV": -10.6, "upper_mark_eV": -4.6}, "Sb 5p": {"electrons_per_atom": 3.8, "centre_eV": -3.22, "lower_mark_eV": -5.2, "upper_mark_eV": -0.5}}, "states_at_the_fermi_level_per_eV_per_atom": 0.46, "mean_states_per_eV_per_atom_in_ranges_from_the_fermi_level": {"−1.5 to 0 eV": 0.62, "−0.3 to 0 eV": 0.46, "0 to 0.3 eV": 0.42, "0 to 1.5 eV": 0.33}, "shares_at_the_fermi_level_percent": {"Sb 5p": 38, "Pd 4d": 29, "Sr 4d": 17, "Sb 5s": 3, "Cu 3d": 3, "the rest": 11}, "states_at_the_fermi_level_per_eV_per_atom_of_its_element": {"Sr 4d": 0.4, "Pd 4d": 0.33, "Cu 3d": 0.12, "Sb 5s": 0.042, "Sb 5p": 0.57}}, "ground_state": {"method": "r²SCAN", "program": "our DFT code", "energy_above_hull_meV_per_atom": 14, "magnetic_order": "none"}, "notes_on_the_results": {"notes": ["Within 1.5 eV of the Fermi level the density of states, per eV and atom and averaged over about 0.1 eV, is highest (1.03) at the lower end of that range. Within 1.5 eV of the Fermi level it is lowest (0.28) at +0.85 eV."]}, "run_times": {"this_property": ["Our DFT code, r²SCAN single point with density of states, 2 runs (10 atoms, 256 k-points, 1,372-point k-mesh for the density of states): 42 to 49 s each on 16 vCPUs (AMD EPYC).", "Of these, the runs added for the analysis of the shells (methods run: r²SCAN) used 11 vCPU-minutes.", "Of these, the runs added for the analysis of the Fermi level (methods run: r²SCAN) used 13 vCPU-minutes.", "A calculation may also rest on runs that weren't added for it."]}}